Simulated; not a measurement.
{"formula": "Ag2Zn3Al2", "space_group": "C2/m", "property": "electric field gradients and quadrupole couplings", "method": {"name": "r²SCAN", "program": "dft", "known_error": "In our tests on 74 crystals, 83 quadrupole couplings of various elements lay typically 10% from the measured ones, and within 25% four times in five, though small ones can be far off."}, "notes": ["The gradients are for atoms at rest. Vzz is the tensor's principal value of largest size. A coupling is the size of eQVzz/h, for the isotope's tabulated quadrupole moment Q (Stone, IAEA, INDC(NDS)-0833, 2021). A site's number counts its element's sites in the structure's order."], "caution": "Some of these results are doubtful; see the notes after them.", "values": {"sites": {"Ag": {"Vzz_1e21_V_per_m2": -4.11, "asymmetry": 0.07}, "Zn1": {"Vzz_1e21_V_per_m2": -2.3, "asymmetry": 0.97, "isotope": "67Zn", "quadrupole_coupling_size_MHz": 6.8, "highest_NQR_line_MHz": 1.81}, "Zn2": {"Vzz_1e21_V_per_m2": -2.86, "asymmetry": 0.69, "isotope": "67Zn", "quadrupole_coupling_size_MHz": 8.44, "highest_NQR_line_MHz": 2.35}, "Al": {"Vzz_1e21_V_per_m2": -1.17, "asymmetry": 0.59, "Vzz_axis": "towards a neighbouring Ag", "isotope": "27Al", "quadrupole_coupling_size_MHz": 4.14, "highest_NQR_line_MHz": 1.17}}}, "structure": {"cell": {"a": 8.99, "b": 3.002, "c": 8.18, "beta": 83.17}, "sites": [["Ag", "4i", 0.4319, 0, 0.2876], ["Zn", "2a", 0, 0, 0], ["Zn", "4i", 0.2825, 0, 0.8653], ["Al", "4i", 0.1461, 0, 0.4201]], "relaxed_in": "r²SCAN", "starting_structure": "a calculated one from the Alexandria database"}, "ground_state": {"method": "r²SCAN", "program": "dft", "energy_above_hull_meV_per_atom": 61, "magnetic_order": "none"}, "notes_on_the_results": {"notes": ["By Löwdin's projections, Al's p orbital along the axis of Vzz holds 0.91 electrons, and the two across it 0.87 each on average. These counts move charge from anions to cations, so they compare only between sites with like neighbours, and to about 0.03 electron. In our tests an imbalance of under 0.2 electron followed the gradient poorly.", "At Ag, Zn1 and Zn2, a coarser mesh of k-points may change the gradient by up to a quarter, or by 0.04 × 10²¹ V/m² where it is small.", "Where the asymmetry is near 1, Vzz's sign and axis say little.", "The remaining notes are on the crystal's structure and ground state.", "The crystal's relaxation moved far from the starting structure."]}, "run_times": {"this_property": ["r²SCAN single point with electric field gradients, 2 runs (7 atoms): 17 s (1,764 k-points) and 32 s (3,600 k-points) on 16 vCPUs (AMD EPYC).", "r²SCAN single point (7 atoms, 864 k-points): 15 s on 16 vCPUs (AMD EPYC).", "Together these used 17 vCPU-minutes."]}}